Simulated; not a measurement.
{"molecule": "WO2H(OiPr)", "what": "How hydrido(isopropoxo)dioxotungsten ionises, takes up an electron and breaks into ions, in the gas", "formula": "C3H8O3W", "ligands": {"OiPr": "isopropoxo"}, "about": "Each species is calculated as one molecule in vacuum, in its lowest form found. Molecules are chosen to fill series, and some have never been made.", "method": {"program": "PySCF 2.15.1, with density fitting. Our own code converges most of its orbitals, by direct minimisation, moves the atoms, and does some of its sums in a faster order.", "structures": "Relaxed in ωB97X-D3(BJ) and def2-TZVP (def2-SVP on C and H past 12 atoms), with core potentials beyond Kr, and with diffuse s and p functions for an anion. Differences of its forces gave the harmonic vibrations. Hirshfeld's charges and spins rest on spherical, spin-restricted Hartree–Fock atoms in their ground configurations, with fractional fillings.", "search": "A neutral's shapes, conformers and spins were searched with the learned potential OrbMol-v2, and then with DFT. Each ion was relaxed in its likely spins, first in def2-SVP, from the neutral's structure, from forms that the potential proposed and, with up to 8 atoms, from stretched and bent ones. It's the lowest form that any start reached, even if its bonds changed. Other isomers weren't searched for, and may lie lower.", "energies": "Differences of single points on those structures, with all electrons and scalar relativity (X2C), in x2c-TZVPPall with diffuse s, p and d functions (on H, x2c-TZVPall with a diffuse s). Each electronic state is the lowest found in ωB97X-D3(BJ), and the other methods start from it. Open shells are unrestricted, and so is a singlet where that was found to lower it. The main method is ωB97M-V, whose VV10 term is added after convergence, and B2GP-PLYP is a double hybrid. Each species has the spin that is lowest in ωB97M-V, unless all three other functionals put another lower. PBE0, and r²SCAN more so, tend to spread a hole or an extra electron too widely, which makes such ions too stable. An anion counts only if it holds its electron, in ωB97M-V and at its own structure, since the energy of one that doesn't depends on the basis.", "CCSD(T)": "On BHandHLYP's determinant of the same state, in x2c-QZVPPall with diffuse s to f functions (on H, x2c-TZVPPall with diffuse s and p). The empty orbitals are cut to the natural ones with fillings over about 10⁻⁴, and MP2 adds the rest. The valence is correlated, with the outer core of groups 1 to 12 and the filled d shell of groups 13 and 14. It isn't extrapolated to a complete basis.", "shared_terms": "Every method's value includes the same spin–orbit shift, from two-component X2C with Boettger's screening, in a split-valence basis, with 30% exact and 70% non-collinear Slater exchange, whose spin part is scaled where a transition metal's spin would otherwise change. In tests that scaling itself lowered a state by up to 0.14 eV (2% of an ionisation energy), and which states had it isn't recorded. The shift can also miss much of a degenerate level's lowering, which matters most in small radicals of heavy metals. Adiabatic values and thresholds are for 0 K, with the same unscaled zero-point energies. Vertical ones have none. An affinity is positive where the anion lies below the neutral.", "neutrals_whose_search_was_refined_in_PBE0-D3(BJ)_in_dft": ["WO2H(OiPr)", "WO2(OiPr)", "WO2H", "OiPr"]}, "checks_against_measurements": ["On 24 measured vertical ionisation energies of transition metals' compounds (d⁰ and d¹⁰ halides and oxides, metallocenes and two carbonyls), ωB97M-V is off by a mean of 0.22 eV (2.3%), which passes the limit of 5% that was set beforehand, as do its trends. It had no case like this one, so this counts as unchecked.", "On 23 measured adiabatic ionisation energies of transition metals' compounds (small oxides, carbonyls, Cp compounds and three monofluorides), ωB97M-V is off by a mean of 0.22 eV (2.9%), which passes the limit of 5% that was set beforehand, as do its trends. It had no case like this one, so this counts as unchecked.", "On 36 measured adiabatic electron affinities of transition metals' compounds (mostly oxides and carbonyls, with only two halides), ωB97M-V is off by a mean of 0.20 eV (9.8%), which passes the limit of 12% that was set beforehand, as do its trends. It had no case like this one, so this counts as unchecked.", "On 14 measured vertical detachment energies (two thirds of them of metal halides' closed-shell anions), ωB97M-V is off by a mean of 0.13 eV (2.7%), but that is too few to judge. It gave no value for 1 more. Its mean signed error is -2.0%, and its largest is 0.22 eV. Its differences between related molecules are 17% off, and 5 of the 5 that are clearly not zero have the right sign. The other methods' mean errors are PBE0-D3(BJ) 11.1% on 14, r²SCAN-D4 15.0% on 14, B2GP-PLYP-D3(BJ) 5.4% on 14, CCSD(T) 1.2% on 14.", "On 16 measured thresholds of dissociative ionisation (of halomethanes, three hydrides and three carbonyls), ωB97M-V is off by a mean of 0.25 eV (2.1%), which passes the limit of 3% that was set beforehand, as do its trends. It had no case like this one, so this counts as unchecked.", "Vertical affinities and the other thresholds have no check of their own."], "check_of_the_search": "120 of these molecules, of up to 25 atoms, were drawn at random and calculated again from other starts, with twice the search. Of 63 main-group ones, 59 kept their ionisation energies and adiabatic affinity within 0.05 eV (about 0.5% of an ionisation energy), and in 1 a value changed by over 0.2 eV or only one search found the ion. Of 57 with a transition metal, 54 kept their ionisation energies and adiabatic affinity within 0.05 eV (about 0.5% of an ionisation energy), and in none a value changed by over 0.2 eV or only one search found the ion.", "check_in_a_second_code": "Psi4 1.11 repeated ωB97M-V's single points for 56 small molecules drawn at random, from its own first guess and with no search for the electronic state. Of 99 adiabatic ionisation energies and affinities, 88 agree within 0.02 eV (about 0.2% of an ionisation energy, or 1% of an affinity), and 9 differ by over 0.1 eV. In 8 of those Psi4's total energies are the higher, as they would be if it stopped in a higher state. The median difference is 0.3 meV. ", "doubts": ["Some of these results are doubtful; see the notes after them."], "ionisation": {"vertical_ionisation_energy": {"eV": {"ωB97M-V": 11.02, "PBE0-D3(BJ)": 10.73, "r²SCAN-D4": 10.43, "B2GP-PLYP-D3(BJ)": 11.26, "CCSD(T)": 11.06}, "agreement": "They agree on its sign, and span 0.83 eV (8% of ωB97M-V's).", "of_which_eV": {"spin–orbit": -0.01}}, "adiabatic_ionisation_energy": {"eV": {"ωB97M-V": 10.47, "PBE0-D3(BJ)": 10.31, "r²SCAN-D4": 10.17, "B2GP-PLYP-D3(BJ)": 10.41, "CCSD(T)": 10.55}, "agreement": "They agree on its sign, and span 0.38 eV (4% of ωB97M-V's).", "of_which_eV": {"zero-point": -0.1, "spin–orbit": 0.0}}, "the_ion's_relaxation_from_the_neutral's_structure_in_ωB97M-V_eV": -0.46, "the_orbital_that_is_emptied_in_ωB97M-V": {"percent_on": {"O 2p": 97}, "rms_radius_Å": 1.6, "without_that_electron_it_is_a": "doublet"}}, "attachment": {"vertical_electron_affinity": {"eV": {"ωB97M-V": 0.49, "PBE0-D3(BJ)": 0.43, "r²SCAN-D4": 0.42, "B2GP-PLYP-D3(BJ)": 0.14, "CCSD(T)": 0.26}, "agreement": "They agree on its sign, and span 0.35 eV (71% of ωB97M-V's).", "of_which_eV": {"spin–orbit": 0.03}}, "adiabatic_electron_affinity": {"eV": {"ωB97M-V": 1.25, "PBE0-D3(BJ)": 1.11, "r²SCAN-D4": 1.03, "B2GP-PLYP-D3(BJ)": 0.96, "CCSD(T)": 1.12}, "agreement": "They agree on its sign, and span 0.29 eV (23% of ωB97M-V's).", "of_which_eV": {"zero-point": 0.07, "spin–orbit": -0.02}}, "anion's_vertical_detachment_energy": {"eV": {"ωB97M-V": 2.27, "PBE0-D3(BJ)": 2.12, "r²SCAN-D4": 1.99, "B2GP-PLYP-D3(BJ)": 1.87, "CCSD(T)": 2.0}, "agreement": "They agree on its sign, and span 0.40 eV (18% of ωB97M-V's).", "of_which_eV": {"spin–orbit": 0.01}}, "the_ion's_relaxation_from_the_neutral's_structure_in_ωB97M-V_eV": -0.75, "the_extra_electron's_orbital_in_the_relaxed_anion_in_ωB97M-V": {"percent_on": {"W 5d": 68, "O 2p": 17, "W 6s": 5}, "rms_radius_Å": 1.5, "without_that_electron_it_is_a": "singlet"}}, "breaking": {"a_threshold_is": "The least energy that an electron has to bring, for two parts at rest in their lowest forms. An ion can appear later than that, since no barrier or rate of breaking is calculated, and attachment happens only at the molecule's resonances, which aren't calculated either. A negative threshold means that the step gives out energy. To break a bond into neutrals or an ion pair, an electron usually has to excite the molecule first, which can take several eV more than the energy given. Only the breaks that are listed were calculated, and another, such as one within a ligand or the loss of H2 or HX, may need less.", "breaks": [{"parts": [{"species": "W(O)H(OiPr)", "name": "hydrido(isopropoxo)oxotungsten", "spins": {"W(O)H(OiPr)": "triplet", "W(O)H(OiPr)⁺": "doublet", "W(O)H(OiPr)⁻": "doublet"}, "in_ωB97M-V_eV": {"adiabatic ionisation energy": 7.63, "adiabatic electron affinity": 1.07}}, {"species": "O", "name": "oxygen atom", "spins": {"O": "triplet", "O⁺": "quartet", "O⁻": "doublet"}, "in_ωB97M-V_eV": {"adiabatic ionisation energy": 13.79, "adiabatic electron affinity": 1.47}}], "thresholds": [{"bond dissociation energy at 0 K": "WO2H(OiPr) → W(O)H(OiPr) + O", "eV": {"ωB97M-V": 7.29, "PBE0-D3(BJ)": 7.27, "r²SCAN-D4": 7.64, "B2GP-PLYP-D3(BJ)": 7.66, "CCSD(T)": 7.47}, "agreement": "They agree on its sign, and span 0.39 eV (5% of ωB97M-V's).", "of_which_eV": {"zero-point": -0.14, "spin–orbit": 0.02}}, {"dissociative ionisation": "e⁻ + WO2H(OiPr) → W(O)H(OiPr)⁺ + O + 2 e⁻", "eV": {"ωB97M-V": 14.91, "PBE0-D3(BJ)": 14.84, "r²SCAN-D4": 15.07, "B2GP-PLYP-D3(BJ)": 15.04, "CCSD(T)": 15.03}, "agreement": "They agree on its sign, and span 0.23 eV (2% of ωB97M-V's).", "of_which_eV": {"zero-point": -0.1, "spin–orbit": 0.0}, "dissociation_energy_of_WO2H(OiPr)⁺_into_these_in_ωB97M-V_eV": 4.44}, {"dissociative ionisation": "e⁻ + WO2H(OiPr) → W(O)H(OiPr) + O⁺ + 2 e⁻", "eV": {"ωB97M-V": 21.07, "PBE0-D3(BJ)": 21.1, "r²SCAN-D4": 21.33, "B2GP-PLYP-D3(BJ)": 21.31, "CCSD(T)": 20.98}, "agreement": "They agree on its sign, and span 0.35 eV (2% of ωB97M-V's).", "of_which_eV": {"zero-point": -0.14, "spin–orbit": 0.03}, "dissociation_energy_of_WO2H(OiPr)⁺_into_these_in_ωB97M-V_eV": 10.6}, {"dissociative attachment": "e⁻ + WO2H(OiPr) → W(O)H(OiPr)⁻ + O", "eV": {"ωB97M-V": 6.21, "PBE0-D3(BJ)": 6.33, "r²SCAN-D4": 6.68, "B2GP-PLYP-D3(BJ)": 6.61, "CCSD(T)": 6.34}, "agreement": "They agree on its sign, and span 0.47 eV (8% of ωB97M-V's).", "of_which_eV": {"zero-point": -0.17, "spin–orbit": 0.01}, "dissociation_energy_of_WO2H(OiPr)⁻_into_these_in_ωB97M-V_eV": 7.46}, {"dissociative attachment": "e⁻ + WO2H(OiPr) → W(O)H(OiPr) + O⁻", "eV": {"ωB97M-V": 5.82, "PBE0-D3(BJ)": 5.91, "r²SCAN-D4": 6.15, "B2GP-PLYP-D3(BJ)": 6.29, "CCSD(T)": 6.08}, "agreement": "They agree on its sign, and span 0.47 eV (8% of ωB97M-V's).", "of_which_eV": {"zero-point": -0.14, "spin–orbit": 0.02}, "dissociation_energy_of_WO2H(OiPr)⁻_into_these_in_ωB97M-V_eV": 7.07}, {"ion pair": "e⁻ + WO2H(OiPr) → W(O)H(OiPr)⁺ + O⁻ + e⁻", "eV": {"ωB97M-V": 13.44, "PBE0-D3(BJ)": 13.47, "r²SCAN-D4": 13.58, "B2GP-PLYP-D3(BJ)": 13.67, "CCSD(T)": 13.63}, "agreement": "They agree on its sign, and span 0.23 eV (2% of ωB97M-V's).", "of_which_eV": {"zero-point": -0.1, "spin–orbit": 0.0}}]}, {"parts": [{"species": "WO2(OiPr)", "name": "isopropoxodioxotungsten", "spins": {"WO2(OiPr)": "doublet", "WO2(OiPr)⁺": "singlet", "WO2(OiPr)⁻": "singlet"}, "in_ωB97M-V_eV": {"adiabatic ionisation energy": 8.65, "adiabatic electron affinity": 2.08}}, {"species": "H", "name": "hydrogen atom", "spins": {"H": "doublet", "H⁺": "singlet", "H⁻": "singlet"}, "in_ωB97M-V_eV": {"adiabatic ionisation energy": 13.45, "adiabatic electron affinity": 0.76}}], "thresholds": [{"bond dissociation energy at 0 K": "WO2H(OiPr) → WO2(OiPr) + H", "eV": {"ωB97M-V": 3.45, "PBE0-D3(BJ)": 3.36, "r²SCAN-D4": 3.42, "B2GP-PLYP-D3(BJ)": 3.45, "CCSD(T)": 3.46}, "agreement": "They agree on its sign, and span 0.10 eV (3% of ωB97M-V's).", "of_which_eV": {"zero-point": -0.22, "spin–orbit": 0.01}}, {"dissociative ionisation": "e⁻ + WO2H(OiPr) → WO2(OiPr)⁺ + H + 2 e⁻", "eV": {"ωB97M-V": 12.09, "PBE0-D3(BJ)": 11.86, "r²SCAN-D4": 11.83, "B2GP-PLYP-D3(BJ)": 11.73, "CCSD(T)": 11.92}, "agreement": "They agree on its sign, and span 0.36 eV (3% of ωB97M-V's).", "of_which_eV": {"zero-point": -0.21, "spin–orbit": -0.02}, "dissociation_energy_of_WO2H(OiPr)⁺_into_these_in_ωB97M-V_eV": 1.62}, {"dissociative ionisation": "e⁻ + WO2H(OiPr) → WO2(OiPr) + H⁺ + 2 e⁻", "eV": {"ωB97M-V": 16.9, "PBE0-D3(BJ)": 17.0, "r²SCAN-D4": 17.03, "B2GP-PLYP-D3(BJ)": 17.03, "CCSD(T)": 17.06}, "agreement": "They agree on its sign, and span 0.16 eV (1% of ωB97M-V's).", "of_which_eV": {"zero-point": -0.22, "spin–orbit": 0.01}, "dissociation_energy_of_WO2H(OiPr)⁺_into_these_in_ωB97M-V_eV": 6.43}, {"dissociative attachment": "e⁻ + WO2H(OiPr) → WO2(OiPr)⁻ + H", "eV": {"ωB97M-V": 1.36, "PBE0-D3(BJ)": 1.47, "r²SCAN-D4": 1.61, "B2GP-PLYP-D3(BJ)": 1.5, "CCSD(T)": 1.37}, "agreement": "They agree on its sign, and span 0.25 eV (18% of ωB97M-V's).", "of_which_eV": {"zero-point": -0.25, "spin–orbit": 0.01}, "dissociation_energy_of_WO2H(OiPr)⁻_into_these_in_ωB97M-V_eV": 2.62}, {"dissociative attachment": "e⁻ + WO2H(OiPr) → WO2(OiPr) + H⁻", "eV": {"ωB97M-V": 2.68, "PBE0-D3(BJ)": 2.78, "r²SCAN-D4": 2.74, "B2GP-PLYP-D3(BJ)": 2.94, "CCSD(T)": 2.74}, "agreement": "They agree on its sign, and span 0.26 eV (10% of ωB97M-V's).", "of_which_eV": {"zero-point": -0.22, "spin–orbit": 0.01}, "dissociation_energy_of_WO2H(OiPr)⁻_into_these_in_ωB97M-V_eV": 3.94}, {"ion pair": "e⁻ + WO2H(OiPr) → WO2(OiPr)⁺ + H⁻ + e⁻", "eV": {"ωB97M-V": 11.33, "PBE0-D3(BJ)": 11.28, "r²SCAN-D4": 11.15, "B2GP-PLYP-D3(BJ)": 11.23, "CCSD(T)": 11.2}, "agreement": "They agree on its sign, and span 0.18 eV (2% of ωB97M-V's).", "of_which_eV": {"zero-point": -0.21, "spin–orbit": -0.02}}]}, {"parts": [{"species": "WO2H", "name": "hydridodioxotungsten", "spins": {"WO2H": "doublet", "WO2H⁺": "singlet", "WO2H⁻": "singlet"}, "in_ωB97M-V_eV": {"adiabatic ionisation energy": 9.09, "adiabatic electron affinity": 2.2}}, {"species": "OiPr", "name": "isopropoxyl radical", "spins": {"OiPr": "doublet", "OiPr⁺": "singlet", "OiPr⁻": "singlet"}, "in_ωB97M-V_eV": {"adiabatic ionisation energy, to OiPr⁺ (rearranged)": 5.56, "adiabatic electron affinity": 1.72}, "notes": ["OiPr⁺ has 1 stretched or broken C–H bond (1.89 Å) and 1 new O–H contact at a bonding distance (0.98 Å).", "In the search's def2-SVP, the lowest form with the neutral's bonds is a triplet 4.2 eV higher, which may not be a minimum."]}], "thresholds": [{"bond dissociation energy at 0 K": "WO2H(OiPr) → WO2H + OiPr", "eV": {"ωB97M-V": 5.11, "PBE0-D3(BJ)": 5.03, "r²SCAN-D4": 5.05, "B2GP-PLYP-D3(BJ)": 5.31, "CCSD(T)": 5.21}, "agreement": "They agree on its sign, and span 0.28 eV (5% of ωB97M-V's).", "of_which_eV": {"zero-point": -0.14, "spin–orbit": -0.02}}, {"dissociative ionisation": "e⁻ + WO2H(OiPr) → WO2H⁺ + OiPr + 2 e⁻", "eV": {"ωB97M-V": 14.2, "PBE0-D3(BJ)": 14.04, "r²SCAN-D4": 14.07, "B2GP-PLYP-D3(BJ)": 14.08, "CCSD(T)": 14.06}, "agreement": "They agree on its sign, and span 0.16 eV (1% of ωB97M-V's).", "of_which_eV": {"zero-point": -0.11, "spin–orbit": 0.0}, "dissociation_energy_of_WO2H(OiPr)⁺_into_these_in_ωB97M-V_eV": 3.73}, {"dissociative ionisation": "e⁻ + WO2H(OiPr) → WO2H + OiPr⁺ (rearranged) + 2 e⁻", "eV": {"ωB97M-V": 10.67, "PBE0-D3(BJ)": 10.68, "r²SCAN-D4": 10.74, "B2GP-PLYP-D3(BJ)": 10.9, "CCSD(T)": 10.87}, "agreement": "They agree on its sign, and span 0.23 eV (2% of ωB97M-V's).", "of_which_eV": {"zero-point": -0.09, "spin–orbit": -0.02}, "dissociation_energy_of_WO2H(OiPr)⁺_into_these_in_ωB97M-V_eV": 0.21}, {"dissociative attachment": "e⁻ + WO2H(OiPr) → WO2H⁻ + OiPr", "eV": {"ωB97M-V": 2.91, "PBE0-D3(BJ)": 2.97, "r²SCAN-D4": 3.0, "B2GP-PLYP-D3(BJ)": 3.35, "CCSD(T)": 3.12}, "agreement": "They agree on its sign, and span 0.44 eV (15% of ωB97M-V's).", "of_which_eV": {"zero-point": -0.2, "spin–orbit": -0.11}, "dissociation_energy_of_WO2H(OiPr)⁻_into_these_in_ωB97M-V_eV": 4.17}, {"dissociative attachment": "e⁻ + WO2H(OiPr) → WO2H + OiPr⁻", "eV": {"ωB97M-V": 3.39, "PBE0-D3(BJ)": 3.4, "r²SCAN-D4": 3.38, "B2GP-PLYP-D3(BJ)": 3.53, "CCSD(T)": 3.38}, "agreement": "They agree on its sign, and span 0.15 eV (4% of ωB97M-V's).", "of_which_eV": {"zero-point": -0.19, "spin–orbit": -0.02}, "dissociation_energy_of_WO2H(OiPr)⁻_into_these_in_ωB97M-V_eV": 4.64}, {"ion pair": "e⁻ + WO2H(OiPr) → WO2H⁻ + OiPr⁺ (rearranged) + e⁻", "eV": {"ωB97M-V": 8.48, "PBE0-D3(BJ)": 8.63, "r²SCAN-D4": 8.69, "B2GP-PLYP-D3(BJ)": 8.94, "CCSD(T)": 8.78}, "agreement": "They agree on its sign, and span 0.46 eV (5% of ωB97M-V's).", "of_which_eV": {"zero-point": -0.15, "spin–orbit": -0.11}}]}], "notes": ["In ωB97M-V the lowest dissociative ionisation here is e⁻ + WO2H(OiPr) → WO2H + OiPr⁺ (rearranged) + 2 e⁻, at 10.67 eV. It's the lowest in the other methods too.", "Of the thresholds given, the lowest whose ion keeps its own bonds is e⁻ + WO2H(OiPr) → WO2(OiPr)⁺ + H + 2 e⁻, at 12.09 eV.", "In ωB97M-V the lowest dissociative attachment here is e⁻ + WO2H(OiPr) → WO2(OiPr)⁻ + H, at 1.36 eV. It's the lowest in the other methods too."]}, "structures": [{"species": "WO2H(OiPr)", "spin": "singlet", "in_ωB97X-D3(BJ)": {"parts": [{"part": "W", "count": 1, "Hirshfeld_charge_e": 0.79}, {"part": "O", "count": 2, "distances_Å": {"W–O": 1.702}, "Hirshfeld_charge_e": -0.35}, {"part": "H", "count": 1, "distances_Å": {"W–H": 1.727}, "Hirshfeld_charge_e": -0.08}, {"part": "OiPr", "count": 1, "distances_Å": {"W–O": 1.852}, "Hirshfeld_charge_e": -0.02}], "angles_degrees": {"H–W–O": [105, 109], "O–W–O": [110, 113, 114]}, "zero_point_energy_eV": 3.078, "atoms_Å": "W 0.000 0.000 0.000; O 0.516 -1.611 0.182; O -0.263 0.352 -1.644; H -1.570 0.048 0.719; C 0.862 3.431 -0.074; C 1.818 2.415 0.530; C 2.970 2.046 -0.392; O 1.097 1.212 0.869; H 0.448 3.054 -1.024; H 0.032 3.644 0.617; H 1.389 4.375 -0.281; H 2.211 2.789 1.489; H 3.608 1.279 0.072; H 3.587 2.932 -0.605; H 2.584 1.656 -1.348"}}, {"species": "WO2H(OiPr)⁺", "spin": "doublet", "⟨S²⟩_in_ωB97M-V": 0.76, "starts_relaxed": {"by the learned potential": 30, "by DFT": 3}, "in_ωB97X-D3(BJ)": {"parts": [{"part": "W", "count": 1, "Hirshfeld_charge_e": 0.92, "Hirshfeld_spin": -0.01}, {"part": "O", "count": 2, "distances_Å": {"W–O": 1.681}, "Hirshfeld_charge_e": -0.26, "Hirshfeld_spin": 0.03}, {"part": "H", "count": 1, "distances_Å": {"W–H": 1.716}, "Hirshfeld_charge_e": -0.04, "Hirshfeld_spin": 0.0}, {"part": "OiPr", "count": 1, "distances_Å": {"W–O": 1.991}, "Hirshfeld_charge_e": 0.62, "Hirshfeld_spin": 0.96}], "angles_degrees": {"H–W–O": [105, 118], "O–W–O": [108, 112]}, "zero_point_energy_eV": 2.979, "atoms_Å": "W 0.000 0.000 0.000; O 0.719 -0.446 -1.453; O -1.439 0.782 -0.366; H -0.465 -1.476 0.741; C 1.272 3.143 -0.431; C 1.894 2.307 0.652; C 3.429 1.734 0.125; O 1.264 1.180 0.987; H 1.126 2.568 -1.361; H 0.284 3.489 -0.077; H 1.891 4.024 -0.650; H 2.256 2.827 1.563; H 3.849 1.138 0.943; H 3.965 2.675 -0.057; H 3.212 1.157 -0.784"}}, {"species": "WO2H(OiPr)⁻", "spin": "doublet", "⟨S²⟩_in_ωB97M-V": 0.75, "starts_relaxed": {"by the learned potential": 30, "by DFT": 3}, "in_ωB97X-D3(BJ)": {"parts": [{"part": "W", "count": 1, "Hirshfeld_charge_e": 0.47, "Hirshfeld_spin": 0.82}, {"part": "O", "count": 2, "distances_Å": {"W–O": 1.745}, "Hirshfeld_charge_e": -0.48, "Hirshfeld_spin": 0.02}, {"part": "H", "count": 1, "distances_Å": {"W–H": 1.758}, "Hirshfeld_charge_e": -0.16, "Hirshfeld_spin": 0.04}, {"part": "OiPr", "count": 1, "distances_Å": {"W–O": 1.98}, "Hirshfeld_charge_e": -0.35, "Hirshfeld_spin": 0.11}], "angles_degrees": {"H–W–O": [87, 110, 111], "O–W–O": [113, 114, 118]}, "zero_point_energy_eV": 3.006, "atoms_Å": "W 0.000 0.000 0.000; O 1.049 -0.931 -1.038; O -0.666 1.488 -0.620; H -1.277 -1.012 0.660; C 1.836 1.346 3.571; C 1.884 0.843 2.128; C 3.092 -0.061 1.877; O 0.687 0.153 1.850; H 1.745 0.490 4.261; H 2.747 1.914 3.832; H 0.959 1.996 3.716; H 1.975 1.729 1.461; H 3.046 -0.938 2.546; H 4.042 0.473 2.057; H 3.078 -0.424 0.837"}}], "notes_on_the_results": {"doubts": ["CCSD(T) is unsure, since its triples move it by 0.66 eV for e⁻ + WO2H(OiPr) → W(O)H(OiPr) + O⁺ + 2 e⁻ (and over 0.6 eV for 1 more threshold).", "The methods disagree on the spin of WO2H⁻: the triplet is lower in PBE0-D3(BJ), by up to 0.04 eV. The relaxed WO2H⁻ is taken as the singlet in every method.", "In ωB97M-V, WO2H⁻ is a mixture of spins (⟨S²⟩ is 0.55, against 0.00 for a pure singlet), and no energy is corrected for that.", "In the reference determinant of B2GP-PLYP-D3(BJ), WO2H(OiPr)⁺ at the neutral's structure is a mixture of spins (⟨S²⟩ is 0.90, against 0.75 for a pure doublet), which makes B2GP-PLYP-D3(BJ) less sure."]}, "run_times": ["ωB97X-D3(BJ) relaxations of a neutral species, with its vibrations, and its single points in four functionals and with spin–orbit coupling, and its ions at that structure, its Hartree–Fock orbitals and its dipole in small fields, in PySCF, 3 runs (14 to 15 atoms): 1,102 to 1,285 s each on 8 vCPUs (AMD EPYC).", "CCSD(T) in a quadruple-zeta basis, in PySCF, 12 runs (14 to 15 atoms): 442 to 7,975 s each on 32 vCPUs (AMD EPYC, Intel Xeon).", "search over the ions' shapes, conformers and spins, with the learned potential OrbMol-v2, 5 runs (4 to 15 atoms): 22 to 97 s each on 4 vCPUs (AMD EPYC).", "ωB97X-D3(BJ) relaxations of a cation, with its vibrations, and its single points in four functionals and with spin–orbit coupling, in PySCF, 3 runs (14 to 15 atoms): 495 to 818 s each on 8 vCPUs (AMD EPYC).", "ωB97X-D3(BJ) relaxations of an anion, with its vibrations, and its single points in four functionals and with spin–orbit coupling, in PySCF, 3 runs (14 to 15 atoms): 896 to 1,504 s each on 8 vCPUs (AMD EPYC).", "search over shapes, conformers and spins, with the learned potential OrbMol-v2 (14 atoms): 79 s on 4 vCPUs (AMD EPYC).", "CCSD(T) in a quadruple-zeta basis, in PySCF, 6 runs (14 atoms): 2,607 to 7,762 s each on 16 vCPUs (AMD EPYC, Intel Xeon).", "ωB97X-D3(BJ) relaxations of a neutral species, with its vibrations, and its single points in four functionals and with spin–orbit coupling, and its ions at that structure, its Hartree–Fock orbitals and its dipole in small fields, in PySCF, 4 runs (1 to 11 atoms): 6 to 657 s each on 4 vCPUs (AMD EPYC).", "CCSD(T) in a quadruple-zeta basis, in PySCF, 6 runs (1 atoms): 4 to 10 s each on 4 vCPUs (AMD EPYC).", "ωB97X-D3(BJ) relaxations of a cation, with its vibrations, and its single points in four functionals and with spin–orbit coupling, in PySCF, 4 runs (1 to 11 atoms): 4 to 291 s each on 4 vCPUs (AMD EPYC).", "ωB97X-D3(BJ) relaxations of an anion, with its vibrations, and its single points in four functionals and with spin–orbit coupling, in PySCF, 4 runs (1 to 11 atoms): 4 to 559 s each on 4 vCPUs (AMD EPYC).", "CCSD(T) in a quadruple-zeta basis, in PySCF, 9 runs (4 to 11 atoms): 56 to 615 s each on 8 vCPUs (AMD EPYC, Intel Xeon)."]}